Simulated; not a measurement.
{"formula": "Pb2NdAl3O8", "space_group": "Pn-3m", "property": "electric field gradients and quadrupole couplings", "method": {"name": "r²SCAN", "program": "our DFT code", "known_error": "In our tests on 74 crystals, 83 quadrupole couplings of various elements lay typically 10% from the measured ones, and within 25% four times in five, though small ones can be far off."}, "notes": ["The gradients are for atoms at rest. Vzz is the tensor's principal value of largest size. A coupling is the size of eQVzz/h, for the isotope's tabulated quadrupole moment Q (Stone, IAEA, INDC(NDS)-0833, 2021). A site's number counts its element's sites in the structure's order.", "Spin–orbit coupling is left out, which can move the gradients at and beside Pb. In our tests it moved some heavy elements' by next to nothing, and Bi's in Bi₂Se₃ by over half.", "We haven't compared a gradient at Pb with measurement, so the known error doesn't cover it.", "Any hyperfine field from the 4f moments of Nd is left out.", "The remaining notes are on the crystal's structure and ground state.", "Nd is calculated as trivalent, with its 4f electrons held in the core, so their moment and levels are left out. Its PAW file is pslibrary's, regenerated with an added f projector that was set by agreement with VASP.", "The gap in r²SCAN is usually too narrow, but the 4f levels that are left out, above all Pr's and Tb's, can really lie inside a wide gap, and make the real one narrower still.", "With spin–orbit coupling a gap in r²SCAN is usually too narrow, so it needn't be nearer the real one than the gap without.", "The ground state's values with spin–orbit coupling are our DFT code's without it, plus the changes that VASP finds in r²SCAN, since our DFT code can't add it with our PAW files that hold 4f electrons in the core."], "caution": "The crystal's structure or ground state is in some doubt; see the notes after the results.", "values": {"sites": {"Pb": {"Vzz_1e21_V_per_m2": -45.3, "asymmetry": 0.0}, "Nd": {"Vzz_1e21_V_per_m2": null}, "Al": {"Vzz_1e21_V_per_m2": -1.6, "asymmetry": 0.41, "Vzz_axis": "along ⟨110⟩", "isotope": "27Al", "quadrupole_coupling_size_MHz": 5.67, "highest_NQR_line_MHz": 1.65}, "O1": {"Vzz_1e21_V_per_m2": -5.1, "asymmetry": 0.0, "isotope": "17O", "quadrupole_coupling_size_MHz": 3.16, "highest_NQR_line_MHz": 0.947}, "O2": {"Vzz_1e21_V_per_m2": 1.75, "asymmetry": 0.79, "isotope": "17O", "quadrupole_coupling_size_MHz": 1.09, "highest_NQR_line_MHz": 0.297}}}, "structure": {"origin_choice": 2, "cell": {"a": 9.546}, "sites": [["Pb", "8e", 0.3827, 0.3827, 0.3827], ["Nd", "4b", 0, 0, 0], ["Al", "12f", 0.5, 0.25, 0.75], ["O", "8e", 0.1418, 0.1418, 0.1418], ["O", "24k", 0.0938, 0.0938, 0.7635]], "relaxed_in": "r²SCAN", "starting_structure": "a measured one from the Crystallography Open Database"}, "ground_state": {"method": "r²SCAN", "program": "our DFT code", "energy_above_hull_meV_per_atom": 16, "magnetic_order_without_4f_moments": "none"}, "notes_on_the_results": {"notes": ["In 10²¹ V/m², Vzz comes out as −14.3 (asymmetry 0.00) at Nd. That isn't given as a value, since the 4f electrons are frozen as a round shell, which leaves out their own gradient.", "By Löwdin's projections, Al's p orbital along the axis of Vzz holds 0.43 electrons, and the two across it 0.40 each on average. These counts move charge from anions to cations, so they compare only between sites with like neighbours, and to about 0.03 electron. In our tests an imbalance of under 0.2 electron followed the gradient poorly.", "The remaining notes are on the crystal's structure and ground state.", "The ground state's band edges weren't searched for again with spin–orbit coupling, so its gap with that may be too wide."]}, "run_times": {"this_property": ["Our DFT code, r²SCAN single point with electric field gradients (56 atoms, 54 k-points): 16 s on 16 vCPUs (AMD EPYC).", "Our DFT code, r²SCAN single point (56 atoms, 54 k-points): 24 s on 16 vCPUs (AMD EPYC).", "Together these used 11 vCPU-minutes."]}}